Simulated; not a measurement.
{"formula": "CdZnS2", "space_group": "Pna2_1", "property": "Seebeck coefficient against doping and temperature", "of": {"carriers": "holes"}, "method": {"name": "Boltzmann equation at a constant relaxation time, on r²SCAN's bands with spin–orbit coupling", "program": "The DFT code and BoltzTraP2 26.3.1", "known_error": "In our only tests with gaps over 1 eV in r²SCAN, on three oxides and TiCoSb, whose gaps reach 2.2 eV, it fell short of all 14 measured coefficients, typically by a third."}, "notes": ["BoltzTraP2 interpolated the bands from 100 k-points that symmetry leaves distinct, and misses further points near the edges by about 1 meV.", "Each mass is that of one parabolic band with as many holes and the same conductivity or Seebeck coefficient.", "The values without an axis are for grains of all orientations side by side.", "While one sign of carrier conducts, the coefficient depends on how the relaxation time changes with energy, and not on its length. The second set of values has scattering in proportion to the density of states, which in doped crystals missed measurements by more, nearly always falling short, and sometimes had the wrong sign.", "Doping only moves the Fermi level in the static crystal's bands, which is crude at 10²¹ per cm³. Phonon drag and polarons are left out, and whether the crystal can be so doped or so heated isn't calculated.", "The remaining notes are on the crystal's structure and ground state.", "The gap in r²SCAN is typically 20 to 30% too narrow, by our tests."], "caution": "Some of these results are doubtful; see the notes after them.", "values": {"net_doping_per_cm3": [1e+18, 1e+19, 1e+20, 1e+21], "seebeck_coefficient_microvolt_per_K": {"300 K": [568, 372, 192, 69], "600 K": [679, 481, 288, 120], "900 K": [734, 536, 340, 156]}, "seebeck_coefficient_with_scattering_by_density_of_states_microvolt_per_K": {"300 K": [478, 286, 128, 44], "600 K": [603, 406, 220, 82], "900 K": [668, 471, 278, 111]}, "seebeck_coefficient_by_axis_microvolt_per_K": {"a": {"300 K": [558, 363, 185, 66], "600 K": [671, 473, 281, 118], "900 K": [729, 531, 335, 154]}, "b": {"300 K": [569, 372, 190, 68], "600 K": [675, 477, 284, 117], "900 K": [729, 531, 335, 150]}, "c": {"300 K": [583, 387, 206, 72], "600 K": [692, 494, 300, 126], "900 K": [746, 547, 350, 164]}}, "conductivity_over_relaxation_time_1e18_per_ohm_m_s": {"300 K": [0.023, 0.23, 2.2, 22], "600 K": [0.022, 0.22, 2.2, 22], "900 K": [0.022, 0.22, 2.2, 22]}, "conductivity_over_relaxation_time_by_axis_1e18_per_ohm_m_s": {"a": {"300 K": [0.027, 0.26, 2.5, 23], "600 K": [0.024, 0.24, 2.4, 23], "900 K": [0.023, 0.23, 2.3, 22]}, "b": {"300 K": [0.024, 0.24, 2.4, 22], "600 K": [0.023, 0.23, 2.3, 22], "900 K": [0.022, 0.22, 2.2, 21]}, "c": {"300 K": [0.018, 0.18, 1.9, 22], "600 K": [0.02, 0.2, 2.0, 22], "900 K": [0.021, 0.21, 2.1, 22]}}, "fermi_level_below_the_valence_band_top_eV": {"300 K": [-0.1, -0.03, 0.04, 0.19], "600 K": [-0.26, -0.14, -0.01, 0.17], "900 K": [-0.45, -0.27, -0.08, 0.15]}, "conductivity_mass_in_electron_masses": {"300 K": [1.2, 1.2, 1.3, 1.3], "600 K": [1.3, 1.3, 1.3, 1.3], "900 K": [1.3, 1.3, 1.3, 1.3]}, "seebeck_mass_in_electron_masses": {"300 K": [1.8, 1.8, 1.9, 2.4], "600 K": [2.1, 2.1, 2.1, 2.3], "900 K": [2.2, 2.2, 2.2, 2.2]}, "highest_power_factor_over_relaxation_time_1e10_W_per_m_K2_s": {"300 K": 11, "600 K": 33, "900 K": 53}, "doping_at_that_power_factor_per_cm3": {"300 K": 6e+20, "600 K": 9e+20, "900 K": 1e+21}, "seebeck_coefficient_at_that_power_factor_microvolt_per_K": {"300 K": 91, "600 K": 128, "900 K": 156}, "with_a_coefficient_of_at_least_100_microvolt_per_K": {"highest_power_factor_over_relaxation_time_1e10_W_per_m_K2_s": {"300 K": 11}, "doping_at_that_power_factor_per_cm3": {"300 K": 5e+20}, "seebeck_coefficient_at_that_power_factor_microvolt_per_K": {"300 K": 100}}, "gap_of_these_bands_eV": 2.06}, "structure": {"cell": {"a": 6.866, "b": 7.988, "c": 6.5}, "sites": [["Cd", "4a", 0.0876, 0.1235, 0], ["Zn", "4a", 0.0781, 0.6261, -0.0003], ["S", "4a", 0.0678, 0.6115, 0.6402], ["S", "4a", 0.097, 0.1386, 0.6083]], "relaxed_in": "r²SCAN", "starting_structure": "a calculated one from the Alexandria database"}, "ground_state": {"method": "r²SCAN", "program": "dft", "energy_above_hull_meV_per_atom": 6, "magnetic_order": "none"}, "notes_on_the_results": {"notes": ["The bands have a gap of 2.06 eV, against a gap of 2.07 eV without spin–orbit coupling.", "Within 0.3 eV of their top, the valence bands have maxima at Γ (one valley), at Γ (one valley, 0.02 eV lower) and at Γ (one valley, 0.09 eV lower).", "The highest power factor is sought among the dopings of 10¹⁷ to 10²¹ per cm³ that give the coefficient the carriers' own sign, and leave the Fermi level within 0.5 eV of the gap. At 900 K it is still rising at one of those limits. At 300 K its coefficient is under 100 μV/K in size, so the carriers' own conduction of heat would leave a poor thermoelectric."]}, "run_times": {"this_property": ["r²SCAN+SOC single point with band energies, 4 runs (16 atoms, 36 k-points): from 20 s (bands at 4 k-points) to 47 s (bands at 61 k-points) on 16 vCPUs (AMD EPYC), summing to 2.2 min.", "BoltzTraP2, band interpolation and Boltzmann transport (16 atoms, 18 bands, 100 irreducible k-points): 12 s on 4 vCPUs (AMD EPYC).", "BoltzTraP2, band interpolation and search for valleys (16 atoms, 18 bands, 100 irreducible k-points): 7 s on 4 vCPUs (AMD EPYC).", "Together these used 37 vCPU-minutes."]}}